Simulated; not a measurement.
{"formula": "NaCaAcCl6", "space_group": "P-31c", "property": "electric field gradients and quadrupole couplings", "method": {"name": "r²SCAN+rVV10", "program": "dft", "known_error": "In our tests on 74 crystals, 83 quadrupole couplings of various elements lay typically 10% from the measured ones, and within 25% four times in five, though small ones can be far off."}, "notes": ["The gradients are for atoms at rest. Vzz is the tensor's principal value of largest size. A coupling is the size of eQVzz/h, for the isotope's tabulated quadrupole moment Q (Stone, IAEA, INDC(NDS)-0833, 2021).", "We haven't compared a gradient at Ac with measurement, so the known error doesn't cover it.", "The values leave out spin–orbit coupling.", "The remaining notes are on the crystal's structure and ground state.", "The gap of a halide in r²SCAN+rVV10 is typically 25 to 35% too narrow, by our tests."], "structure": {"cell": {"a": 7.213, "c": 11.747}, "sites": [["Na", "2b", 0, 0, 0], ["Ca", "2c", "1/3", "2/3", 0.25], ["Ac", "2d", "2/3", "1/3", 0.25], ["Cl", "12i", 0.0175, 0.3483, 0.1236]], "relaxed_in": "r²SCAN+rVV10", "starting_structure": "a calculated one from the Alexandria database"}, "values": {"sites": {"Na": {"Vzz_1e21_V_per_m2": 0.22, "asymmetry": 0.0, "isotope": "23Na", "quadrupole_coupling_size_MHz": 0.549, "highest_NQR_line_MHz": 0.274}, "Ca": {"Vzz_1e21_V_per_m2": 0.63, "asymmetry": 0.0, "isotope": "43Ca", "quadrupole_coupling_size_MHz": 0.619, "highest_NQR_line_MHz": 0.133}, "Ac": {"Vzz_1e21_V_per_m2": 17.6, "asymmetry": 0.0}, "Cl": {"Vzz_1e21_V_per_m2": -3.81, "asymmetry": 0.32, "Vzz_axis": "at 81° to its shortest bond (to Ca)", "isotope": "35Cl", "quadrupole_coupling_size_MHz": 7.52, "highest_NQR_line_MHz": 3.82}}}, "ground_state": {"method": "r²SCAN+rVV10", "program": "dft", "energy_above_hull_meV_per_atom": 100, "magnetic_order": "none"}, "notes_on_the_results": {"notes": ["By Löwdin's projections, Cl's p orbital along the axis of Vzz holds 1.87 electrons, and the two across it 1.82 each on average. These counts move charge from anions to cations, so they compare only between sites with like neighbours, and to about 0.03 electron. In our tests an imbalance of under 0.2 electron followed the gradient poorly."]}, "run_times": {"this_property": ["r²SCAN+rVV10 single point with electric field gradients (18 atoms, 81 k-points): 19 s on 16 vCPUs (Intel Xeon).", "r²SCAN+rVV10 single point (18 atoms, 81 k-points): 16 s on 16 vCPUs (Intel Xeon).", "Together these used 9.3 vCPU-minutes."]}}